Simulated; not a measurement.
{"formula": "RbKUO4", "space_group": "I4mm", "property": "relaxed structure and formation energy", "method": {"name": "r²SCAN", "program": "dft", "known_error": "On compounds of Pa to Cm in our tests, with or without rVV10, it missed over 50 measured formation enthalpies by 0.07 to 0.08 eV per atom and 147 volumes by 2.2% on average. Its competing phases and elements may have used any of our builds. Put on one zero, their energies agreed within 0.13 meV per atom in nine of ten, but about one magnetic run in fifty ended in another state."}, "notes": ["A learned potential took the relaxation's first steps, and DFT finished it. No distortion of lower symmetry was looked for, except any that an order of spins or orbitals brings, so the crystal may be unstable against one.", "The values with spin–orbit coupling rest on a further run, with no atom moved. All the others leave it out. With Pa to Cm we haven't tested the coupling's effect on the formation energy against measurement, and it can differ much between functionals and between programs.", "The hull is built from a list of measured and predicted phases of these elements, in the same method. Most of those were relaxed by a learned potential and then loosely by DFT, which in a few left the potential's cell as it was.", "In our tests the cohesive energies of Th to Cm missed by up to 1 eV per atom.", "A label such as O1 counts that element's sites, in the structure's order.", "The formation energy is relative to bcc Rb, bcc K, α-U and O₂ molecules.", "Our list of phases has no other structure of this formula, so none was compared.", "Uranium has no stable isotope, so this crystal is radioactive.", "Where empty 5f levels set the gap, that in r²SCAN can be far narrower than a hybrid functional's, and we haven't tested it against measurement.", "With spin–orbit coupling a gap in r²SCAN is usually too narrow, so it needn't be nearer the real one than the gap without."], "values": {"formation_energy_eV_per_atom": -2.844, "energy_above_hull_meV_per_atom": 4, "cohesive_energy_eV_per_atom": 5.48, "band_gap_eV": 2.19, "gap_is_direct": false, "least_direct_gap_eV": 2.25, "density_g_per_cm3": 5.5, "volume_Å3_per_atom": 18.41, "magnetic_order": "none", "formation_energy_with_spin_orbit_eV_per_atom": -2.875, "band_gap_with_spin_orbit_eV": 1.64, "least_direct_gap_with_spin_orbit_eV": 1.87, "dimensions_of_bonding": 3, "is_polar": true, "nearest_neighbours_Å": {"U–O": 1.92, "Rb–O": 2.78, "K–O": 2.85}, "neighbours": {"Rb": "9 O (1 at 2.78, 4 at 3.04 and 4 at 3.08 Å)", "K": "9 O (1 at 2.85, 4 at 2.95 and 4 at 3.08 Å)", "U": "6 O (1 at 1.92, 1 at 1.93 and 4 at 2.18 Å, the nearest two 180° apart) [UO₆ octahedron, uneven bonds]", "O1": "1 U at 1.93 Å, 1 K at 2.85 Å and 4 Rb at 3.08 Å", "O2": "1 U at 1.92 Å, 1 Rb at 2.78 Å and 4 K at 3.08 Å", "O3": "2 U at 2.18 Å (179° apart), 2 K at 2.95 Å and 2 Rb at 3.04 Å"}, "shortest_distances_of_other_pairs_Å": {"K–U": 3.68, "Rb–U": 3.73}, "lowest_mixture_of_other_formulas": [{"formula": "K2UO4", "space_group": "I4/mmm", "share_of_atoms": 0.5, "formation_energy_eV_per_atom": -2.853, "structure_is_from": "the Materials Project"}, {"formula": "Rb2UO4", "space_group": "I4/mmm", "share_of_atoms": 0.5, "formation_energy_eV_per_atom": -2.842, "structure_is_from": "the Materials Project"}], "energy_above_that_mixture_meV_per_atom": 4}, "structure": {"cell": {"a": 4.352, "c": 13.611}, "sites": [["Rb", "2a", 0, 0, 0], ["K", "2a", 0, 0, 0.3031], ["U", "2a", 0, 0, 0.6546], ["O", "2a", 0, 0, 0.5125], ["O", "2a", 0, 0, 0.7959], ["O", "4b", 0, 0.5, 0.1563]], "relaxed_in": "r²SCAN", "before_relaxation": {"source": "a calculated one from the Alexandria database", "space_group": "I4mm", "cell": {"a": 4.374, "c": 13.855}, "sites": [["Rb", "2a", 0, 0, 0], ["K", "2a", 0, 0, 0.305], ["U", "2a", 0, 0, 0.6559], ["O", "2a", 0, 0, 0.5147], ["O", "2a", 0, 0, 0.7966], ["O", "4b", 0, 0.5, 0.1575]]}}, "notes_on_the_results": {"notes": ["Through its 6 O, U shares corners with 4 U (U–O–U 179°). That count leaves out Rb and K.", "The relaxed crystal is itself among the listed phases, one from Alexandria.", "No moments survive from a start with parallel spins.", "The band gap is indirect, from the zone-boundary point k = (0, 0, 1) to the zone-boundary point k = (0.5, 0.5, 0). The least direct gap lies at the zone-boundary point k = (0, 0, 1). Here k is in the reciprocal axes of the conventional cell."]}, "run_times": {"relaxation_and_ground_state": ["The learned potential PET-OMat, first guess at the structure, which DFT may not use (7 atoms): 8 s on 4 vCPUs (AMD EPYC).", "r²SCAN single point, 3 runs (7 atoms): from 9 s (75 k-points) to 14 s (288 k-points) on 4 vCPUs (Intel Xeon), summing to 37 s.", "r²SCAN relaxation (7 atoms, 64 k-points, 7 steps): 57 s on 4 vCPUs (Intel Xeon).", "r²SCAN single point with band energies, 2 runs (7 atoms, 64 k-points): 9 s (bands at 7 k-points) and 14 s (bands at 54 k-points) on 4 vCPUs (Intel Xeon).", "r²SCAN+SOC single point with band energies (7 atoms, 75 k-points, bands at 10 k-points): 20 s on 4 vCPUs (Intel Xeon).", "r²SCAN+SOC single point with band energies (7 atoms, 75 k-points, with a search for the band edges over many further k-points): 12 s on 16 vCPUs (Intel Xeon).", "Together these used 13 vCPU-minutes."]}}